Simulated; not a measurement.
{"fragment": "AlI2", "formula": "AlI2", "face": "IrAl(110)", "about": "Part of a network of reactions for the thermal atomic layer deposition of IrAl on itself. The slab was cut from the crystal at rev-vdW-DF2's lattice (a = 3.006 Å), and is 6.5 Å thick, with its lowest 50% of atoms held and Al and Ir outermost. In rev-vdW-DF2 it had the lowest surface energy, by only 1 to 3%, of 8 endings of 5 low-index faces that aren't polar, each in its smallest cell, at chemical potentials midway between those of the film's equilibria with its two neighbouring solids. In rev-vdW-DF2's tests of this slab with Cl, CO and an adatom, a finer k-mesh than the energies' moved an energy of adsorption by up to 0.04 eV (2.2%), a wider cell (where the site was the same) by 0.02 eV (1.0%), and more held layers by 0.08 eV (4.1%), where the percentages are of those energies' mean size.", "method": "Plane-wave PAW DFT. rev-vdW-DF2 made the structures and vibrations, from starts that learned potentials proposed, and r²SCAN+rVV10, optB88-vdW and RPBE are single points on those structures. optB88-vdW is close kin to rev-vdW-DF2, so their agreement shows little, and RPBE has no dispersion, so it binds large fragments too weakly. A star marks what is adsorbed. Each fragment is alone in its cell on a clean face, where a film that grows is crowded and rough. Energies are electronic, with no zero-point energy unless they say so. The slab is Al32Ir32, with its lowest 32 atoms held, in a cell of 1.02 nm² by 25 Å, with a dipole correction. Its k-mesh is 2×2 shifted for structures and 3×3 for energies, which are extrapolated from a Gaussian smearing of 0.2 eV. Each energy had a search for lower electronic states. rev-vdW-DF2's also tested for a magnet, and the other methods have spin only where it found one. Free molecules and solids were relaxed in rev-vdW-DF2 too, in cells and meshes of their own, and each method has one cutoff for them and the slab. Atoms count as bonded within 1.22 times the sum of their covalent radii plus 0.1 Å, and hollows of different stacking aren't told apart. Wavenumbers are with the slab held still, so by the reduced mass the stretch of a bond to one of its atoms is too low, by up to about half where that atom is much the lighter.", "search": "The learned potential PET-MAD relaxed 112 starts, which were made by docking it at random sites. It then tried 64 changes to the lowest. Another learned potential relaxed 144 more starts. DFT relaxed 6 of the proposed structures.", "known_errors": ["Against 9 binding energies of H, O and small molecules on Ru, Rh and Ir, derived from measurements, the mean absolute error was 0.33 eV (29% of the mean size) in rev-vdW-DF2, 0.49 (43%) in r²SCAN+rVV10, 0.33 (29%) in optB88-vdW and 0.29 (25%) in RPBE. In rev-vdW-DF2, all of them were too strong. RPBE's error is mostly that of NH₃ and two alkanes, which it binds too weakly or not at all. In rev-vdW-DF2, 7 differences between them of over 0.2 eV (0.61 on average) were 25% off, and 100% had the right sign. So rev-vdW-DF2 missed our pass mark (0.2 eV and 25%, with differences under 50% off and 85% right in sign). Trends between faces are barely tested. No measured case had a halogen, a precursor or a large ligand, or was on Mo or a compound.", "In all 26 whole reactions that were checked against tabulated enthalpies (of metal halides, carbonyls and RuO₄), all four methods put the way from the gaseous precursor to the film too far uphill, by a mean 1.6 to 1.9 eV a molecule (47% to 57% of the mean size). Their spread doesn't show this error, and how it's shared among the steps is unknown.", "A random 75 early fragments were searched again, about three times as hard and from another seed. In rev-vdW-DF2 that found a state over 0.1 eV lower (3% of a mean formation energy) in 6 of them, by at most 0.8 eV. The larger ones among them had had about 50 to 65 starts on PET-MAD, where later ones have 112."], "first_starts_that_became_something_else_on_PET-MAD": {"AlI* + I*": 50, "Al* + 2 I*": 8}, "formation_energy_eV": {"reaction": "Al(solid) + 2 HI(g) → AlI2* + H2(g)", "rev-vdW-DF2": -4.2, "r²SCAN+rVV10": -4.52, "optB88-vdW": -4.34, "RPBE": -3.41, "range": "1.11 eV, 27% of their mean size (0.32 eV without RPBE)", "signs": "agree"}, "in_rev-vdW-DF2": {"bonded": "Al to 2 Al and 1 Ir; I to 1 Ir", "bonds_to_the_slab_Å": {"Al1–Ir(s)": [2.35], "Al1–Al(s)": [3.1, 3.12], "I2–Ir(s)": [2.77]}, "own_bonds_Å": {"Al1–I2": 2.8, "Al1–I3": 2.49}, "bader_charge_e": 0.69, "bader_charges_e": {"Al1": 1.8, "I2": -0.42, "I3": -0.69}, "work_function_eV": {"clean": 5.22, "with_it": 5.08}, "d_band_centre_of_the_bonded_atoms_when_clean_eV": -1.69, "largest_move_of_a_slab_atom_Å": 0.16, "wavenumbers_cm-1": "7 28 32 67 99 106 108 218 448", "poses_and_their_eV_above_it_on_the_structures_mesh": [["Al to 2 Al and 1 Ir; I to 1 Ir", 0.0], ["Al to 1 Ir; I to 1 Ir", 0.04], ["Al to 1 Al and 1 Ir; I to 1 Al and 1 Ir; I to 1 Ir", 0.15]], "structure_Å": "Al1 0.00 0.00 2.10; I2 2.26 -1.62 2.47; I3 -0.72 0.54 4.42; Al(s) 2.10 0.41 -0.14; Al(s) 0.29 -2.15 -0.14; Ir(s) -0.53 0.35 -0.17; Ir(s) 2.94 -2.11 -0.17"}, "doubts": ["Some of these results are doubtful; see the notes after them."], "notes_on_the_results": {"doubts": ["In DFT 1 of its 6 starts didn't stay whole, and the lowest of those became AlI* + I*, so this minimum may be a high and short-lived one, whose energy is no guide to how strongly the face binds it."]}, "run_times": ["a search for a fragment's poses with the learned potential PET-MAD (67 atoms): 275 s on 16 vCPUs (AMD EPYC).", "relaxations with a learned potential, and not DFT (67 atoms): 17 s on one shared H100.", "rev-vdW-DF2 relaxation of a slab, 7 runs (64 to 67 atoms): 18 to 163 s each on 16 vCPUs (AMD EPYC, Intel Xeon).", "rev-vdW-DF2 single point on a slab, with a search for lower electronic states, 4 runs (64 to 67 atoms): 13 to 469 s each on 16 vCPUs (AMD EPYC, Intel Xeon).", "r²SCAN+rVV10 single point on a slab, with a search for lower electronic states, 2 runs (64 to 67 atoms): 79 to 360 s each on 16 vCPUs (AMD EPYC, Intel Xeon).", "optB88-vdW single point on a slab, with a search for lower electronic states, 2 runs (64 to 67 atoms): 30 to 34 s each on 16 vCPUs (AMD EPYC).", "RPBE single point on a slab, with a search for lower electronic states, 2 runs (64 to 67 atoms): 19 to 72 s each on 16 vCPUs (AMD EPYC, Intel Xeon).", "rev-vdW-DF2 force constants of an adsorbate by finite differences in the DFT code (67 atoms): 206 s on 16 vCPUs (AMD EPYC)."]}